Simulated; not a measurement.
{"formula": "AgSnO(AsO4)", "space_group": "C2/c", "property": "electric field gradients and quadrupole couplings", "method": {"name": "r²SCAN", "program": "dft", "known_error": "In our tests on 74 crystals, 83 quadrupole couplings of various elements lay typically 10% from the measured ones, and within 25% four times in five, though small ones can be far off."}, "notes": ["The gradients are for atoms at rest. Vzz is the tensor's principal value of largest size. A coupling is the size of eQVzz/h, for the isotope's tabulated quadrupole moment Q (Stone, IAEA, INDC(NDS)-0833, 2021). A site's number counts its element's sites in the structure's order.", "Spin–orbit coupling is left out, which can move the gradients at and beside Sn. In our tests it moved some heavy elements' by next to nothing, and Bi's in Bi₂Se₃ by over half.", "The remaining notes are on the crystal's structure and ground state.", "r²SCAN puts Cu's and Ag's filled d levels too high, so such a compound's gap is typically 0.8 to 1.5 eV too narrow, and can close."], "caution": "Some of these results are doubtful; see the notes after them.", "structure": {"cell": {"a": 6.998, "b": 9.05, "c": 7.32, "beta": 114.95}, "sites": [["Ag", "4e", 0, 0.3321, 0.25], ["Sn", "4a", 0, 0, 0], ["As", "4e", 0, 0.6819, 0.25], ["O", "4e", 0, 0.0788, 0.25], ["O", "8f", 0.1032, 0.2114, 0.6235], ["O", "8f", 0.1838, 0.4315, 0.9159]], "relaxed_in": "r²SCAN", "starting_structure": "a calculated one from the Alexandria database"}, "values": {"sites": {"Ag": {"Vzz_1e21_V_per_m2": 9.03, "asymmetry": 0.88}, "Sn": {"Vzz_1e21_V_per_m2": -21.4, "asymmetry": 0.29}, "As": {"Vzz_1e21_V_per_m2": -1.72, "asymmetry": 0.9, "Vzz_axis": "along b", "isotope": "75As", "quadrupole_coupling_size_MHz": 12.9, "highest_NQR_line_MHz": 7.28}, "O1": {"Vzz_1e21_V_per_m2": 11.1, "asymmetry": 0.81, "isotope": "17O", "quadrupole_coupling_size_MHz": 6.87, "highest_NQR_line_MHz": 1.88}, "O2": {"Vzz_1e21_V_per_m2": 13.4, "asymmetry": 0.33, "isotope": "17O", "quadrupole_coupling_size_MHz": 8.32, "highest_NQR_line_MHz": 2.45}, "O3": {"Vzz_1e21_V_per_m2": 13.9, "asymmetry": 0.17, "isotope": "17O", "quadrupole_coupling_size_MHz": 8.58, "highest_NQR_line_MHz": 2.56}}}, "ground_state": {"method": "r²SCAN", "program": "dft", "energy_above_hull_meV_per_atom": 2, "magnetic_order": "none"}, "notes_on_the_results": {"notes": ["By Löwdin's projections, As's p orbital along the axis of Vzz holds 0.67 electrons, and the two across it 0.66 each on average. These counts move charge from anions to cations, so they compare only between sites with like neighbours, and to about 0.03 electron. In our tests an imbalance of under 0.2 electron followed the gradient poorly.", "Where the asymmetry is near 1, Vzz's sign and axis say little."]}, "run_times": {"this_property": ["r²SCAN single point with electric field gradients (16 atoms, 175 k-points): 7 s on 16 vCPUs (AMD EPYC).", "r²SCAN single point (16 atoms, 175 k-points): 10 s on 16 vCPUs (AMD EPYC).", "Together these used 4.5 vCPU-minutes."]}}